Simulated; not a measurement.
{"formula": "TiRuCl6", "space_group": "P31m", "property": "electric field gradients and quadrupole couplings", "method": {"name": "r²SCAN+U+rVV10 (U = 1.4 eV on Ti)", "program": "dft", "known_error": "In our tests on 74 crystals, none a known magnet or with a U, 83 quadrupole couplings lay typically 10% from the measured ones, but small ones can be far off, and in four salts with nearly degenerate d orbitals Fe's Mössbauer splittings were mostly 1.6 to 3 times too large."}, "notes": ["The gradients are for atoms at rest. Vzz is the tensor's principal value of largest size. A coupling is the size of eQVzz/h, for the isotope's tabulated quadrupole moment Q (Stone, IAEA, INDC(NDS)-0833, 2021). A site's number counts its element's sites in the structure's order.", "The remaining notes are on the crystal's structure and ground state.", "In our tests on five chlorides and bromides, the gap in r²SCAN with a U was up to 1.5 eV too narrow."], "values": {"sites": {"Ti": {"Vzz_1e21_V_per_m2": -4.8, "asymmetry": 0.0, "isotope": "49Ti", "quadrupole_coupling_size_MHz": 28.7, "highest_NQR_line_MHz": 6.15}, "Ru": {"Vzz_1e21_V_per_m2": 7.96, "asymmetry": 0.0, "isotope": "101Ru", "quadrupole_coupling_size_MHz": 88.5, "highest_NQR_line_MHz": 26.5}, "Cl1": {"Vzz_1e21_V_per_m2": -13.5, "asymmetry": 0.58, "Vzz_axis": "at right angles to c", "isotope": "35Cl", "quadrupole_coupling_size_MHz": 26.7, "highest_NQR_line_MHz": 14.1}, "Cl2": {"Vzz_1e21_V_per_m2": -12.6, "asymmetry": 0.7, "Vzz_axis": "at right angles to c", "isotope": "35Cl", "quadrupole_coupling_size_MHz": 24.9, "highest_NQR_line_MHz": 13.4}}}, "structure": {"cell": {"a": 6.127, "c": 5.709}, "sites": [["Ti", "1a", 0, 0, 0], ["Ru", "1a", 0, 0, 0.4616], ["Cl", "3c", 0.3005, 0, 0.7244], ["Cl", "3c", 0.6814, 0, 0.2237]], "relaxed_in": "r²SCAN+U+rVV10 (U = 1.4 eV on Ti)", "starting_structure": "a guess, made by putting other elements into another crystal's structure, and relaxing or resizing it with learned potentials"}, "ground_state": {"method": "r²SCAN+U+rVV10", "program": "dft", "energy_above_hull_meV_per_atom": 0, "magnetic_order": "none"}, "notes_on_the_results": {"notes": ["By Löwdin's projections, Cl1's p orbital along the axis of Vzz holds 1.92 electrons, and the two across it 1.71 each on average; Cl2's p orbital along the axis of Vzz holds 1.90 electrons, and the two across it 1.70 each on average. These counts move charge from anions to cations, so they compare only between sites with like neighbours, and to about 0.03 electron. In our tests such counts followed large changes of a gradient, but not always those of about 10%."]}, "run_times": {"this_property": ["r²SCAN+U+rVV10 single point with electric field gradients (8 atoms, 252 k-points): 27 s on 4 vCPUs (Intel Xeon).", "r²SCAN+U+rVV10 single point (8 atoms, 252 k-points): 30 s on 4 vCPUs (Intel Xeon).", "Together these used 3.8 vCPU-minutes."]}}